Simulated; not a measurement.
{"formula": "ZrNiSn", "space_group": "F-43m", "property": "the elastic constants, and the bulk, shear and Young's moduli", "method": {"name": "small strains, starting from the crystal as relaxed in PBE", "program": "our DFT code", "run_in": "PBE", "as_run": ["Our DFT code strained the relaxed crystal, in PBE."], "in_general": "The cell is strained slightly along each independent direction, its atoms are relaxed, and the elastic constants are read from the stresses, in the ground state's own method and magnetic order. The moduli are Hill's means for a dense polycrystal at 0 K. They say how a perfect crystal gives at first, and nothing of when it yields or breaks. Our DFT code, VASP or ABINIT gives the forces and stresses, and our own scripts fit the constants to them. Outside our DFT code they also relax the atoms, and they correct VASP's stress for its cutoff."}, "notes": ["Our DFT code strained the relaxed crystal, in PBE."], "values": {"bulk_modulus_in_GPa": 122, "shear_modulus_in_GPa": 73, "Young's_modulus_in_GPa": 183}, "structure": {"cell": {"a": 6.15}, "sites": [["Zr", "4a", 0, 0, 0], ["Ni", "4c", 0.25, 0.25, 0.25], ["Sn", "4b", 0.5, 0.5, 0.5]], "relaxed_in": "PBE", "starting_structure": "a calculated one from the Materials Project"}, "notes_on_the_results": {"notes": ["Elastic constants in GPa (atoms relaxed under strains of about 1%): C₁₁ = 233, C₁₂ = 66.6, C₄₄ = 67.1.", "A polycrystal, by Hill's mean: bulk modulus 122 GPa, shear modulus 73.1 GPa, Young's modulus 183 GPa, Poisson's ratio 0.25."]}, "run_times": {"this_calculation": ["Our DFT code, PBE relaxation in a fixed cell for the elastic constants, 2 runs (3 atoms, 1,024 k-points, 5 steps): 54 to 55 s each on 4 vCPUs (AMD EPYC)."]}}